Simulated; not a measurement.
{"formula": "LaMgCo2Ge2", "space_group": "P4mm", "property": "magnetic moments under pressure", "method": {"name": "r²SCAN, from cells of slightly less and more volume with the shape and atoms relaxed, at 0 K", "program": "dft", "known_error": "In our tests of r²SCAN on three strongly magnetic metals, the net moment's fall with pressure was within 12% of the measured one in two of them, but three times too small in YFe₂, and in 29 crystals whose d ln m/d ln V was 1 or more, another meta-GGA found no magnetic order in half, and typically differed by a factor of two in the rest."}, "notes": ["The remaining notes are on the crystal's structure and ground state.", "r²SCAN puts the magnetic metals Cr, Fe and Co too low in energy beside many of their compounds, so one that has been made can seem unstable, most of all where that element is among its competing phases.", "r²SCAN can give a metal moments that are too large, or that the real one lacks, and can choose the wrong order."], "values": {"log_moment_slope_with_log_volume": 1.43, "hydrostatic_bulk_modulus_GPa": 77.2}, "structure": {"cell": {"a": 4.171, "c": 6.401}, "sites": [["La", "1a", 0, 0, 0], ["Mg", "1b", 0.5, 0.5, 0.3741], ["Co", "2c", 0.5, 0, 0.651], ["Ge", "1a", 0, 0, 0.4817], ["Ge", "1b", 0.5, 0.5, 0.8409]], "relaxed_in": "r²SCAN", "starting_structure": "a calculated one from the Open Quantum Materials Database"}, "ground_state": {"method": "r²SCAN", "program": "dft", "energy_above_hull_meV_per_atom": 100, "magnetic_order": "ferromagnetic"}, "notes_on_the_results": {"notes": ["With 2% less and more volume (steps of 0.02 in ln V), and the shape and atoms relaxed, in the same magnetic order, the pressure changes by +1.63 and −1.46 GPa, which is a bulk modulus of 77.2 GPa. Each 1% of volume changes a by 0.26% and c by 0.47%.", "The integral of the spin density's size, which is 0.43 μB per atom, changes by −2.72% when squeezed and by +3.01% when stretched, so d ln m/d ln V is 1.43. The net moment changes by −0.033 and +0.036 μB per formula unit."]}, "run_times": {"this_property": ["r²SCAN relaxation in a fixed cell, 7 runs (6 atoms, 810 k-points, spin-polarised): from 10 s (2 steps) to 47 s (4 steps) on 16 vCPUs, summing to 2.6 min."]}}